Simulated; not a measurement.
{"material": "amorphous SiO₂/largely crystalline HfO₂ with an oxide layer of 75% Nb and 25% Ta", "family": "dipole layers between amorphous silica and largely crystalline hafnia", "design": {"dopant": "Ta", "codopant": "Nb", "share": 75}, "added_cations_1e14_per_cm2": {"Nb": 5.44, "Ta": 1.81}, "method": "Learned potentials made this structure. NEP89 quenched the two films, and PET-MAD relaxed them, and then, with every mass set to 25 u, melted the middle of the stack at 5000 K, held it at 3200 K for 4.5 ps, cooled it to 1400 K in 9 ps and then to 100 K, and relaxed it. r²SCAN at 500 eV (PAW, Γ point, dipole correction) then relaxed it for up to 12 steps, towards 0.12 eV/Å. Atoms tagged 0 stayed where the potentials put them, and those tagged 2 moved as one body. The undoped stacks' and crystalline oxides' values were calculated beforehand in the DFT code, with the same PAW files. A threshold shift is the vacuum step of a blank, which is the same stack with a layer of HfO₂, less this stack's.", "check_against_measurements": "This method missed its check: for six elements, differences between mean shifts were 0.32 V off, where 0.25 was allowed and predicting no change gives 0.44. That supports a large change's direction, and not its size. The other quantities are unchecked. No measured shift was compared for Nb.", "limits": "There is no silicon channel, gate metal or fixed charge, and the layer was put at the interface by hand. The potentials have no explicit long-range electrostatics. PET-MAD's energies favour large dipoles more than r²SCAN's do, so it probably exaggerates differences between layers. The slab's free faces can set its gap. The melt's height is fixed by an assumed volume for each oxide, which the added thickness mostly repeats.", "note": "This is one small glass. Its step scatters from glass to glass by 0.6 to 1.2 V, depending on the layer, so only the mean of many is a prediction. A state's shares are as the DFT code divides it among the atoms, and another division would give other shares.", "zero_of_the_shifts": "The blank only adds HfO₂ to HfO₂, which should shift nothing, yet its vacuum step lies 0.26 ± 0.05 V from that of the stack with no layer, for an unknown cause. So the zero of these shifts is unsure by about that much, and those from the blank were mostly more negative than the measured ones.", "threshold_shift_of_all_cells_V": {"mean": -0.292, "standard_error": 0.065, "cells": 128, "mean_from_the_stack_with_no_layer": -0.027}, "r2SCAN": {"vacuum_step_hafnia_less_silica_eV": -1.459, "slab_gap_eV": 3.483, "highest_filled_state_shares": {"O": 0.96, "Si": 0.0, "Hf": 0.01, "Nb": 0.02, "Ta": 0.01}, "lowest_empty_state_shares": {"O": 0.33, "Si": 0.0, "Hf": 0.02, "Nb": 0.6, "Ta": 0.04}, "threshold_shift_V": 0.036, "largest_force_left_eV_per_angstrom": 0.116, "dopants": {"Nb": {"effective_coordination_number": 4.74, "oxygen_bond_angstrom": 1.928, "share_of_its_oxygens_on_Si": 0.08, "share_of_its_oxygens_on_Hf": 0.46}, "Ta": {"effective_coordination_number": 4.92, "oxygen_bond_angstrom": 1.933, "share_of_its_oxygens_on_Si": 0.36, "share_of_its_oxygens_on_Hf": 0.09}}, "Si_O_Si_bridges": 46, "oxygens_on_one_Si": 5, "O_O_bonds": 0}, "structure_from_the_learned_potentials": {"cell_angstrom": [10.5, 10.5, 30.0], "elements": "O O Si O O O O O O Si Si O Si Si Si O O O Si O O O Si O O O Si Si O O Si O O O Si O Si O O Si O O O O O Si O Si O Si Si O O Si Si Si O O O O O Si O O O O Si Si O O O O Hf Hf O Hf O O Hf O Hf O O Hf Hf O Hf O Hf O O O O O O Hf O O O O O Hf O Hf O O Hf Hf O O Hf O O O O O O O O O Hf O O O O Hf O O Hf Hf Hf O O Hf O Hf Hf O O O O O Hf O Nb O Nb O O O O O O O O Nb Ta Ta O Nb O O O O O O O Nb O O O Nb", "tags": "1000010001111101010001000001111010010001110111011001110010010001001010101112121211112221212222111111221111212121222121221211221211112222222211221111111111111111111111111111", "positions_angstrom": [[5.495, 4.322, 10.319], [2.27, 1.735, 8.517], [4.449, 5.534, 6.319], [8.019, 7.15, 5.327], [8.524, 3.012, 6.551], [10.321, 5.226, 10.578], [5.318, 6.712, 5.578], [0.569, 9.319, 8.767], [6.514, 10.289, 7.817], [2.881, 0.786, 9.677], [1.902, 8.102, 12.056], [5.678, 8.735, 9.799], [0.566, 1.29, 11.703], [10.487, 10.392, 13.604], [6.81, 8.898, 8.634], [10.176, 8.366, 20.783], [5.598, 1.404, 5.954], [8.322, 9.032, 9.254], [6.651, 0.181, 6.219], [6.735, 7.722, 7.525], [9.37, 0.597, 7.97], [0.335, 9.736, 15.191], [8.494, 4.187, 7.664], [1.124, 5.967, 8.442], [9.398, 8.479, 7.018], [2.342, 7.92, 7.296], [1.857, 1.486, 6.929], [9.644, 3.775, 10.315], [4.202, 1.366, 10.395], [1.994, 6.749, 13.016], [6.622, 3.832, 11.419], [7.057, 4.287, 8.364], [6.715, 5.017, 12.521], [2.818, 5.676, 6.225], [5.484, 4.293, 8.709], [2.373, 3.979, 13.194], [4.62, 2.615, 6.452], [8.17, 0.663, 5.782], [8.886, 5.684, 7.248], [5.054, 8.785, 11.316], [1.073, 9.129, 12.983], [5.841, 7.575, 12.04], [1.88, 10.378, 6.697], [3.434, 8.559, 11.58], [0.071, 2.664, 11.039], [1.16, 6.021, 10.1], [4.791, 5.529, 7.915], [2.769, 5.394, 12.502], [5.436, 10.231, 11.973], [1.972, 9.331, 7.931], [1.638, 6.504, 6.976], [8.138, 3.672, 10.887], [1.776, 0.674, 10.845], [5.791, 6.267, 12.977], [9.27, 1.555, 6.647], [6.573, 7.714, 5.905], [1.165, 7.543, 10.692], [0.367, 1.914, 6.37], [4.869, 4.063, 5.72], [6.104, 2.382, 11.939], [4.868, 2.918, 8.053], [9.285, 6.987, 6.365], [3.149, 9.836, 8.923], [4.972, 2.813, 18.798], [9.59, 3.572, 8.692], [6.321, 9.27, 5.432], [4.919, 1.27, 11.862], [9.541, 9.507, 8.274], [1.059, 1.316, 13.346], [3.066, 2.214, 6.132], [2.445, 5.311, 10.88], [0.346, 6.641, 5.974], [4.969, 4.172, 20.601], [8.292, 4.243, 20.523], [1.432, 5.315, 18.969], [3.124, 0.686, 23.136], [3.223, 3.118, 20.736], [8.374, 9.777, 22.657], [4.856, 9.426, 20.54], [6.622, 7.372, 24.67], [9.945, 1.629, 19.312], [10.122, 5.629, 20.949], [8.375, 7.957, 19.151], [6.616, 1.426, 19.15], [10.123, 5.933, 23.147], [3.12, 4.559, 24.621], [8.377, 3.268, 24.244], [2.643, 0.883, 15.706], [4.875, 8.52, 24.241], [4.8, 7.929, 19.032], [1.375, 7.049, 22.855], [4.872, 1.804, 22.85], [4.874, 7.051, 22.852], [3.121, 9.809, 24.604], [6.574, 8.333, 20.77], [8.348, 9.393, 20.602], [10.265, 0.388, 20.89], [2.854, 3.087, 17.666], [6.588, 0.357, 20.977], [8.313, 5.448, 18.899], [10.122, 7.371, 24.67], [3.124, 5.932, 23.147], [3.059, 0.399, 20.98], [1.317, 4.096, 20.589], [4.845, 0.315, 19.05], [2.062, 8.575, 16.477], [6.623, 5.936, 23.144], [3.208, 1.653, 19.3], [10.127, 2.119, 24.664], [6.381, 4.093, 16.936], [8.374, 8.523, 24.242], [7.008, 1.009, 17.081], [8.379, 4.528, 22.664], [1.378, 1.803, 22.845], [1.369, 9.775, 22.657], [8.5, 5.493, 15.879], [6.626, 9.815, 24.613], [10.198, 0.703, 17.287], [4.879, 9.776, 22.658], [10.128, 4.561, 24.622], [1.454, 9.423, 20.516], [3.124, 2.116, 24.67], [6.636, 3.015, 20.684], [6.621, 5.618, 20.981], [4.869, 4.525, 22.665], [4.873, 3.268, 24.246], [3.29, 5.541, 17.159], [6.624, 4.562, 24.615], [3.137, 6.774, 19.308], [6.606, 6.897, 19.221], [10.101, 6.901, 19.306], [3.15, 5.638, 20.975], [8.372, 7.052, 22.853], [10.126, 0.684, 23.137], [6.624, 2.122, 24.666], [1.374, 8.519, 24.242], [6.624, 0.686, 23.139], [3.126, 7.369, 24.673], [10.123, 9.813, 24.612], [8.375, 1.803, 22.851], [10.256, 4.062, 17.556], [9.949, 3.115, 20.778], [1.376, 3.268, 24.243], [1.374, 4.524, 22.662], [8.317, 4.004, 16.972], [4.084, 3.365, 15.415], [1.45, 4.396, 16.917], [4.958, 5.362, 18.969], [8.639, 2.605, 15.913], [6.728, 7.039, 17.188], [9.044, 0.505, 14.32], [3.127, 8.321, 20.836], [9.441, 7.506, 14.549], [6.374, 6.815, 14.404], [1.337, 3.155, 15.543], [0.454, 7.564, 15.621], [7.712, 7.258, 15.656], [2.77, 2.501, 14.36], [8.352, 0.259, 19.162], [8.547, 0.471, 16.169], [9.917, 0.207, 12.024], [1.92, 0.008, 18.623], [3.896, 1.605, 13.087], [7.981, 9.163, 16.04], [1.187, 5.835, 15.664], [8.284, 2.816, 18.797], [4.3, 5.658, 12.946], [1.54, 10.328, 16.694], [1.418, 7.865, 19.092], [1.285, 2.393, 19.393], [10.055, 7.411, 17.176], [4.504, 4.088, 17.239]]}, "structure_after_r2SCAN": {"cell_angstrom": [10.5, 10.5, 30.0], "elements": "O O Si O O O O O O Si Si O Si Si Si O O O Si O O O Si O O O Si Si O O Si O O O Si O Si O O Si O O O O O Si O Si O Si Si O O Si Si Si O O O O O Si O O O O Si Si O O O O Hf Hf O Hf O O Hf O Hf O O Hf Hf O Hf O Hf O O O O O O Hf O O O O O Hf O Hf O O Hf Hf O O Hf O O O O O O O O O Hf O O O O Hf O O Hf Hf Hf O O Hf O Hf Hf O O O O O Hf O Nb O Nb O O O O O O O O Nb Ta Ta O Nb O O O O O O O Nb O O O Nb", "tags": "1000010001111101010001000001111010010001110111011001110010010001001010101112121211112221212222111111221111212121222121221211221211112222222211221111111111111111111111111111", "positions_angstrom": [[5.496, 4.246, 10.32], [2.27, 1.735, 8.517], [4.449, 5.534, 6.319], [8.019, 7.15, 5.327], [8.524, 3.012, 6.551], [10.341, 5.175, 10.596], [5.318, 6.712, 5.578], [0.569, 9.319, 8.767], [6.514, 10.289, 7.817], [2.947, 0.789, 9.638], [1.948, 8.0, 11.966], [5.645, 8.682, 9.728], [0.582, 1.215, 11.592], [10.458, 10.207, 13.381], [6.81, 8.898, 8.634], [10.42, 7.872, 20.38], [5.598, 1.404, 5.954], [8.318, 9.036, 9.255], [6.651, 0.181, 6.219], [6.735, 7.722, 7.525], [9.37, 0.597, 7.97], [0.234, 9.618, 14.998], [8.494, 4.187, 7.664], [1.124, 5.967, 8.442], [9.398, 8.479, 7.018], [2.342, 7.92, 7.296], [1.857, 1.486, 6.929], [9.652, 3.734, 10.306], [4.338, 1.27, 10.28], [1.983, 6.647, 12.956], [6.636, 3.705, 11.387], [7.057, 4.287, 8.364], [6.703, 4.848, 12.524], [2.818, 5.676, 6.225], [5.484, 4.293, 8.709], [2.361, 3.836, 13.047], [4.62, 2.615, 6.452], [8.17, 0.663, 5.782], [8.886, 5.684, 7.248], [5.082, 8.656, 11.252], [1.102, 9.002, 12.881], [5.851, 7.376, 11.855], [1.88, 10.378, 6.697], [3.47, 8.448, 11.539], [0.081, 2.601, 10.976], [1.167, 5.958, 10.074], [4.791, 5.529, 7.915], [2.778, 5.277, 12.441], [5.511, 10.081, 11.918], [1.972, 9.331, 7.931], [1.638, 6.504, 6.976], [8.152, 3.599, 10.863], [1.895, 0.699, 10.841], [5.8, 6.137, 12.881], [9.27, 1.555, 6.647], [6.573, 7.714, 5.905], [1.183, 7.484, 10.627], [0.367, 1.914, 6.37], [4.869, 4.063, 5.72], [6.17, 2.235, 11.886], [4.868, 2.918, 8.053], [9.285, 6.987, 6.365], [3.149, 9.836, 8.923], [5.202, 2.392, 18.443], [9.59, 3.572, 8.692], [6.321, 9.27, 5.432], [5.003, 1.116, 11.76], [9.541, 9.507, 8.274], [0.987, 1.185, 13.238], [3.066, 2.214, 6.132], [2.473, 5.258, 10.817], [0.346, 6.641, 5.974], [5.182, 3.701, 20.249], [8.512, 3.775, 20.162], [1.725, 4.858, 18.671], [3.349, 0.177, 22.765], [3.436, 2.626, 20.382], [8.598, 9.269, 22.286], [5.078, 8.986, 20.163], [6.847, 6.864, 24.3], [10.142, 1.171, 19.011], [10.329, 5.151, 20.534], [8.61, 7.486, 18.796], [6.835, 1.001, 18.793], [10.348, 5.425, 22.776], [3.344, 4.051, 24.25], [8.602, 2.76, 23.873], [2.773, 0.614, 15.417], [5.1, 8.012, 23.87], [5.023, 7.505, 18.678], [1.6, 6.541, 22.484], [5.097, 1.295, 22.48], [5.099, 6.543, 22.482], [3.346, 9.301, 24.233], [6.802, 7.879, 20.42], [8.584, 8.923, 20.227], [10.477, -0.114, 20.545], [3.102, 2.788, 17.389], [6.807, -0.114, 20.606], [8.414, 4.987, 18.537], [10.347, 6.863, 24.299], [3.349, 5.424, 22.776], [3.277, -0.072, 20.593], [1.536, 3.602, 20.245], [5.067, -0.107, 18.682], [2.152, 8.288, 15.907], [6.848, 5.427, 22.773], [3.423, 1.22, 18.916], [10.352, 1.61, 24.293], [6.575, 3.671, 16.592], [8.599, 8.014, 23.871], [7.193, 0.644, 16.737], [8.604, 4.019, 22.293], [1.603, 1.294, 22.474], [1.594, 9.266, 22.286], [8.607, 5.123, 15.414], [6.851, 9.306, 24.242], [10.419, 0.396, 17.04], [5.104, 9.267, 22.287], [10.353, 4.053, 24.251], [1.679, 8.943, 20.128], [3.348, 1.607, 24.3], [6.858, 2.546, 20.338], [6.837, 5.138, 20.637], [5.094, 4.017, 22.294], [5.098, 2.76, 23.875], [3.503, 5.259, 16.879], [6.849, 4.053, 24.244], [3.377, 6.331, 18.963], [6.822, 6.453, 18.902], [10.325, 6.431, 18.885], [3.406, 5.154, 20.625], [8.597, 6.544, 22.482], [10.35, 0.175, 22.766], [6.848, 1.613, 24.296], [1.599, 8.01, 23.871], [6.848, 0.178, 22.768], [3.351, 6.861, 24.302], [10.348, 9.304, 24.241], [8.6, 1.294, 22.48], [10.404, 4.103, 17.251], [10.178, 2.641, 20.472], [1.601, 2.759, 23.872], [1.599, 4.015, 22.291], [8.534, 3.719, 16.638], [4.139, 3.155, 15.107], [1.672, 4.158, 16.666], [5.181, 4.936, 18.638], [8.946, 2.259, 15.701], [6.944, 6.612, 16.891], [8.925, 0.174, 13.978], [3.338, 7.852, 20.465], [9.588, 7.22, 14.145], [6.445, 6.754, 14.231], [1.384, 2.805, 15.427], [0.632, 7.204, 15.16], [7.925, 6.957, 15.383], [2.772, 2.298, 14.149], [8.558, -0.196, 18.793], [8.749, 0.126, 15.872], [9.994, 0.047, 11.768], [2.143, -0.444, 18.25], [3.893, 1.395, 12.903], [8.219, 8.801, 15.872], [1.398, 5.49, 15.32], [8.547, 2.397, 18.463], [4.288, 5.574, 12.915], [1.664, 10.024, 16.348], [1.645, 7.406, 18.659], [1.479, 1.964, 18.978], [10.217, 7.017, 16.73], [4.727, 3.756, 16.936]]}, "run_times": ["melt and quench of 2 cells with the learned potential PET-MAD, 64 runs (172 atoms): 2,526 to 6,703 s each on 4 vCPUs (AMD EPYC, Intel Xeon).", "r²SCAN relaxation, 128 runs (172 atoms): 105 to 1,336 s each on 16 vCPUs (AMD EPYC, Intel Xeon).", "HSE06 single point, 4 runs (172 atoms): 536 to 884 s each on 16 vCPUs (AMD EPYC)."]}